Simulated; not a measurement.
{"material": "C2/m CuAl(001) on P6₃/mmc CrSb(0001)", "family": "joints between two conductors", "design": {"substrate": "CrSb", "film": "CuAl", "fit": 1}, "method": "One abrupt interface between two stoichiometric slabs in vacuum, at 0 K, with the film strained to the substrate. Indices are on the axes of each space group's standard setting. Each crystal was relaxed beforehand in r²SCAN+rVV10 in VASP. The learned potential PET-MAD ranked its faces and endings, and with D3 chose the arrangement, and but for magnetic metals and some other magnets set the film's thinning and inner displacements and each slab's far face, which DFT holds as they are. r²SCAN+rVV10 in our DFT code (PAW, 480 eV, dipole correction) relaxed up to 6 Å on each side of the interface, and the same atoms of each slab alone, for up to three pairs of endings. The values are those of the pair with the highest work of separation less the cost of its two cuts, which is the potential's less what the bare slabs gain in DFT.", "check_against_measurements": {"summary": "The works were compared with published values for 30 pairs. The 6 pairs of solid elements, whose values rest on estimated surface energies, were 0.27 J/m² off (root mean square), but the 24 of a metal on a carbide, nitride or boride, mostly measured as liquid drops and then raised by 28% (the median by which the solid metals' calculated surface energies exceed their liquids' measured surface tensions), were 1.3 J/m² too high on average, and their differences hardly beat predicting none (1.15 against 1.26 J/m²). The work functions of 41 faces, nearly all of elements, were 0.31 eV off, and 0.11 eV too low on average. Works between other compounds, and the distance, are unchecked. About a fifth of the library was added after this comparison: most of its magnets, ordered alloys and semimetals, every crystal of over 24 atoms, and those with Pr, Nd or a noble gas.", "properties": {"work of separation": {"bar": "missed, with an error in a change of 1.18 J/m², against a bar of 0.45 and 1.44 for predicting no change", "least_change_taken_as_resolved": "1.45 J/m²"}, "contact potential": {"bar": "missed, with an error in a change of 0.41 eV, against a bar of 0.30 and 0.82 for predicting no change", "least_change_taken_as_resolved": "0.45 eV"}}}, "warnings": ["r²SCAN often makes a magnetic metal's moments too large, as it may CrSb's.", "Nothing tests how far the two crystals would react in time, or whether this interface could be grown. Other faces, endings or oxygen contents can give very different values."], "caution": "Some of these results are doubtful; see the notes after them.", "substrate": {"formula": "CrSb", "space_group": "P6_3/mmc", "lattice_lengths_A": [4.161, 4.161, 5.501], "face": "(0001)", "cells_in_the_ending": 1, "outer_planes_before_relaxing": "Cr, Sb at 1.4 Å, Cr at 2.8 Å", "on_the_relaxed_bare_face": "each element's outermost atom lies at a depth of 0.0 Å for Cr and 1.3 Å for Sb", "space_group_note": "The group is that without the spins. The cell was relaxed in a magnetic order of lower symmetry.", "bare_work_function_eV": 3.47}, "film": {"formula": "CuAl", "space_group": "C2/m", "lattice_lengths_A": [11.932, 4.062, 6.834], "face": "(001)", "cells_in_the_ending": 1, "outer_planes_before_relaxing": "Cu₂, Al₂ at 1.4 Å, Al at 1.7 Å, Cu₂ at 3.0 Å", "on_the_relaxed_bare_face": "each element's outermost atom lies at a depth of 0.0 Å for Cu and 1.0 Å for Al", "note": "The lattice lengths are the unstrained crystal's, and the bare levels the strained film's.", "bare_work_function_eV": 4.49}, "fit": "3 cells of CuAl(001) on 5 of CrSb(0001), with [010] along [11-20], in 75.0 Å² and 140 atoms; the film is strained by +2.4% and +0.7% in the plane and −0.9% along its normal", "values": {"work_of_separation_J_per_m2": 2.93, "shortest_distance_across_A": 2.52, "contact_potential_eV": 1.02}, "standard_errors": {}, "definitions": {"work_of_separation_J_per_m2": "The energy to part the interface into two relaxed slabs, with the film still strained.", "shortest_distance_across_A": "The shortest distance between an atom of the substrate and one of the film.", "contact_potential_eV": "The film's work function less the substrate's, on the bare faces that join."}, "search": ["the learned potential PET-MAD, with D3's dispersion, relaxed 96 placings of 6 pairs of endings, and has a work of separation of 4.54 J/m² for this one", "CrSb ends, before relaxing and in one cell of its face, in Cr, Sb at 1.4 Å, Cr at 2.8 Å", "CuAl ends, before relaxing and in one cell of its face, in Cu₂, Al₂ at 1.4 Å, Al at 1.7 Å, Cu₂ at 3.0 Å", "the potential has no spin, and was given V in place of Cr", "in the search, magnetic CrSb kept its bulk's structure throughout"], "other_endings": ["in the same DFT with CuAl ending in Cu₂, CuAl₂ at 1.3 Å, Cu₂ at 2.7 Å, which ranks 0.52 J/m² behind: contact potential +1.35 eV and work of separation 2.52 J/m², with a bare work function of 4.81 eV for CuAl and Cu–Cr nearest across (its joined cell's furthest atom, of Cu, moved 2.73 Å; less sure, for a rearranged joined cell and an unsettled relaxation)", "in the same DFT with CuAl ending in CuAl₂, Cu₂ at 1.3 Å, Al₂ at 2.7 Å, which ranks 0.82 J/m² behind: contact potential +0.59 eV and work of separation 2.12 J/m², with a bare work function of 4.06 eV for CuAl and Cu–Cr nearest across (its joined cell's furthest atom, of Cu, moved 2.16 Å; less sure, for a rearranged joined cell)"], "bonding": "shortest distance across 2.52 Å (Cu–Sb, the film's atom first); contacts within 1.17 times their covalent radii and 0.7 Å of both atoms' shortest: Cu–Sb 4.0 per nm² at 2.52–2.67 Å, Al–Cr 18.7 per nm² at 2.60–3.04 Å, Cu–Cr 24.0 per nm² at 2.61–2.91 Å", "magnetism": ["bulk CrSb is antiferromagnetic, with 3.4 µB on Cr, which came lowest from 6 collinear starts in VASP's r²SCAN before it was relaxed, by 107 meV for each magnetic atom; longer and non-collinear orders weren't tried, and the real crystal's may differ", "in our DFT code's spheres, which differ from VASP's, its magnetic atoms nearest the interface have 3.1 to 3.4 µB on Cr, against 3.9 µB on Cr at the bare face; inside the slab they have 3.2 µB on Cr", "CrSb's cells are counted as magnetic ones, and its slab's moments needn't cancel", "with spins started as in the bulk, the joined cell has 14.2 µB, and its parts 20.4"], "moments_of_the_structures_atoms_bohr_magnetons": [-0.28, 3.17, 0.03, -3.26, -0.02, 3.2, -0.0, -3.3, 0.01, 3.44, -0.28, 3.17, 0.03, -3.25, -0.01, 3.19, 0.01, -3.09, 0.0, 3.13, -0.28, 3.17, 0.03, -3.26, -0.02, 3.21, -0.01, -3.16, 0.02, 3.28, -0.28, 3.17, 0.03, -3.25, -0.01, 3.19, 0.0, -3.13, 0.01, 3.34, -0.28, 3.17, 0.03, -3.25, -0.01, 3.22, -0.01, -3.17, 0.01, 3.32, 0.0, -0.0, 0.0, 0.0, 0.0, -0.0, 0.0, 0.0, -0.0, 0.0, 0.0, 0.0, 0.0, 0.0, -0.0, -0.0, -0.0, 0.0, 0.0, -0.0, -0.0, -0.0, -0.01, -0.01, -0.01, -0.01, -0.0, -0.05, 0.02, 0.04, -0.0, -0.0, 0.0, -0.0, -0.0, -0.0, 0.0, 0.0, 0.0, -0.0, -0.0, 0.0, 0.0, 0.0, 0.0, -0.0, 0.0, -0.0, -0.0, 0.0, -0.01, -0.0, 0.0, -0.02, -0.01, -0.02, -0.04, -0.05, 0.03, 0.02, 0.0, -0.0, 0.0, -0.0, 0.0, -0.0, 0.0, -0.0, -0.0, -0.0, -0.0, -0.0, -0.0, 0.0, 0.0, -0.0, 0.0, -0.0, -0.01, -0.01, -0.0, 0.0, 0.0, -0.01, -0.01, -0.01, -0.05, -0.01, 0.02, 0.03], "structure": {"cell_A": [[4.161, 0.0, 0.0], [-2.08, 18.017, 0.0], [0.0, 0.0, 43.2]], "symbols": "Sb Cr Sb Cr Sb Cr Sb Cr Sb Cr Sb Cr Sb Cr Sb Cr Sb Cr Sb Cr Sb Cr Sb Cr Sb Cr Sb Cr Sb Cr Sb Cr Sb Cr Sb Cr Sb Cr Sb Cr Sb Cr Sb Cr Sb Cr Sb Cr Sb Cr Al Cu Al Cu Cu Al Al Al Cu Cu Al Cu Al Cu Cu Al Al Al Cu Cu Al Cu Al Cu Cu Al Al Al Cu Cu Al Cu Al Cu Cu Al Al Al Cu Cu Al Cu Al Cu Cu Al Al Al Cu Cu Al Cu Al Cu Cu Al Al Al Cu Cu Al Cu Al Cu Cu Al Al Al Cu Cu Al Cu Al Cu Cu Al Al Al Cu Cu Al Cu Al Cu Cu Al Al Al Cu Cu", "substrate_atoms": 50, "positions_from_the_learned_potential_A": [[2.08, 1.2, 7.36], [0.0, 0.0, 8.74], [-0.0, 2.4, 10.11], [0.0, 0.0, 11.49], [2.08, 1.2, 12.86], [0.0, 0.0, 14.24], [-0.0, 2.4, 15.61], [0.0, 0.0, 16.99], [2.08, 1.2, 18.36], [0.0, 0.0, 19.74], [-0.0, 4.8, 7.36], [2.08, 3.6, 8.74], [2.08, 6.01, 10.11], [2.08, 3.6, 11.49], [-0.0, 4.8, 12.86], [2.08, 3.6, 14.24], [2.08, 6.01, 15.61], [2.08, 3.6, 16.99], [-0.0, 4.8, 18.36], [2.08, 3.6, 19.74], [2.08, 8.41, 7.36], [-0.0, 7.21, 8.74], [-0.0, 9.61, 10.11], [-0.0, 7.21, 11.49], [2.08, 8.41, 12.86], [-0.0, 7.21, 14.24], [-0.0, 9.61, 15.61], [-0.0, 7.21, 16.99], [2.08, 8.41, 18.36], [-0.0, 7.21, 19.74], [-0.0, 12.01, 7.36], [2.08, 10.81, 8.74], [2.08, 13.21, 10.11], [2.08, 10.81, 11.49], [-0.0, 12.01, 12.86], [2.08, 10.81, 14.24], [2.08, 13.21, 15.61], [2.08, 10.81, 16.99], [-0.0, 12.01, 18.36], [2.08, 10.81, 19.74], [2.08, 15.62, 7.36], [-0.0, 14.41, 8.74], [-0.0, 16.82, 10.11], [-0.0, 14.41, 11.49], [2.08, 15.62, 12.86], [-0.0, 14.41, 14.24], [-0.0, 16.82, 15.61], [-0.0, 14.41, 16.99], [2.08, 15.62, 18.36], [-0.0, 14.41, 19.74], [0.17, 13.61, 35.84], [2.25, 15.0, 35.83], [2.25, 10.35, 35.66], [2.25, 12.78, 34.72], [0.17, 11.24, 34.69], [2.25, 15.12, 33.37], [0.17, 13.07, 33.13], [2.25, 11.09, 32.89], [0.17, 14.97, 31.68], [2.25, 13.35, 31.65], [0.17, 9.72, 30.41], [2.25, 11.15, 30.38], [0.17, 12.57, 30.35], [0.17, 14.93, 29.12], [2.25, 13.31, 29.05], [2.25, 11.19, 27.82], [2.25, 15.19, 27.6], [0.17, 13.17, 27.38], [0.17, 11.06, 26.15], [2.25, 9.44, 26.08], [2.23, 11.81, 24.9], [0.16, 13.27, 24.85], [2.26, 14.66, 24.74], [0.11, 11.07, 23.59], [2.25, 9.32, 23.45], [-0.0, 13.58, 22.41], [2.14, 11.36, 22.22], [2.06, 15.46, 21.52], [2.1, 13.23, 20.72], [0.02, 11.88, 20.86], [2.25, 7.61, 35.84], [0.16, 8.99, 35.83], [0.17, 4.35, 35.66], [0.17, 6.77, 34.72], [2.25, 5.24, 34.69], [0.17, 9.11, 33.37], [2.25, 7.06, 33.13], [0.17, 5.09, 32.89], [2.25, 8.97, 31.68], [0.17, 7.35, 31.65], [2.25, 3.71, 30.41], [0.17, 5.14, 30.38], [2.25, 6.57, 30.35], [2.25, 8.92, 29.12], [0.17, 7.3, 29.05], [0.17, 5.19, 27.82], [0.17, 9.18, 27.6], [2.25, 7.17, 27.38], [2.25, 5.05, 26.15], [0.17, 3.44, 26.08], [0.2, 5.78, 24.85], [2.28, 7.24, 24.8], [0.19, 8.73, 24.77], [2.29, 5.08, 23.58], [0.14, 3.43, 23.57], [-0.62, 7.19, 22.53], [0.04, 4.84, 21.41], [0.03, 9.57, 21.47], [2.07, 8.43, 20.95], [2.09, 5.99, 20.81], [0.17, 1.6, 35.84], [2.25, 2.99, 35.83], [0.17, 16.36, 35.66], [2.25, 0.77, 34.72], [-1.91, 17.25, 34.69], [2.25, 3.11, 33.37], [0.17, 1.06, 33.13], [0.17, 17.1, 32.89], [0.17, 2.96, 31.68], [2.25, 1.34, 31.65], [2.25, 15.72, 30.41], [0.17, 17.15, 30.38], [0.17, 0.56, 30.35], [0.17, 2.92, 29.12], [2.25, 1.3, 29.05], [0.17, 17.2, 27.82], [2.25, 3.18, 27.6], [0.17, 1.16, 27.38], [-1.91, 17.06, 26.15], [0.17, 15.45, 26.08], [0.17, 17.83, 24.8], [0.16, 1.21, 24.84], [2.24, 2.66, 24.85], [-1.88, 16.93, 23.6], [0.21, 15.6, 23.6], [0.02, 0.97, 22.4], [-0.02, 17.01, 21.56], [2.16, 3.15, 22.2], [0.02, 2.52, 20.63], [2.1, 1.21, 20.88]], "relaxed_positions_A": [[2.08, 1.2, 7.36], [0.0, 0.0, 8.74], [0.0, 2.4, 10.11], [0.0, 0.0, 11.49], [2.08, 1.2, 12.86], [0.0, 0.0, 14.24], [-0.0, 2.39, 15.61], [0.0, -0.02, 17.04], [2.09, 1.21, 18.37], [0.01, -0.18, 19.96], [0.0, 4.8, 7.36], [2.08, 3.6, 8.74], [2.08, 6.01, 10.11], [2.08, 3.6, 11.49], [0.0, 4.8, 12.86], [2.08, 3.6, 14.24], [2.08, 6.01, 15.61], [2.07, 3.61, 16.96], [-0.01, 4.84, 18.31], [2.07, 3.75, 19.61], [2.08, 8.41, 7.36], [0.0, 7.21, 8.74], [0.0, 9.61, 10.11], [0.0, 7.21, 11.49], [2.08, 8.41, 12.86], [0.0, 7.21, 14.24], [0.0, 9.61, 15.61], [-0.0, 7.22, 17.0], [2.08, 8.32, 18.41], [-0.02, 7.14, 19.93], [0.0, 12.01, 7.36], [2.08, 10.81, 8.74], [2.08, 13.21, 10.11], [2.08, 10.81, 11.49], [0.0, 12.01, 12.86], [2.08, 10.81, 14.24], [2.08, 13.22, 15.62], [2.08, 10.79, 16.99], [0.01, 12.07, 18.32], [2.09, 10.73, 19.63], [2.08, 15.62, 7.36], [0.0, 14.41, 8.74], [0.0, 16.82, 10.11], [0.0, 14.41, 11.49], [2.08, 15.62, 12.86], [0.0, 14.41, 14.24], [0.0, 16.81, 15.63], [0.01, 14.44, 17.03], [2.09, 15.55, 18.44], [0.02, 14.61, 20.0], [0.14, 13.58, 35.94], [2.22, 14.96, 35.93], [2.22, 10.32, 35.76], [2.22, 12.74, 34.82], [0.14, 11.2, 34.78], [2.22, 15.08, 33.47], [0.14, 13.03, 33.23], [2.22, 11.06, 32.99], [0.14, 14.94, 31.78], [2.22, 13.32, 31.75], [0.14, 9.68, 30.51], [2.22, 11.11, 30.48], [0.14, 12.54, 30.45], [0.14, 14.89, 29.22], [2.22, 13.27, 29.15], [2.22, 11.16, 27.92], [2.22, 15.15, 27.7], [0.14, 13.14, 27.48], [0.14, 11.02, 26.25], [2.22, 9.4, 26.18], [2.2, 11.75, 24.95], [0.13, 13.22, 24.96], [2.22, 14.63, 24.84], [0.1, 11.03, 23.65], [2.25, 9.29, 23.53], [0.02, 13.44, 22.5], [2.13, 11.27, 22.2], [2.1, 15.39, 21.76], [2.11, 13.21, 20.81], [0.03, 11.82, 20.83], [2.22, 7.57, 35.94], [0.14, 8.96, 35.93], [0.14, 4.31, 35.76], [0.14, 6.74, 34.82], [2.22, 5.2, 34.78], [0.14, 9.07, 33.47], [2.22, 7.03, 33.23], [0.14, 5.05, 32.99], [2.22, 8.93, 31.78], [0.14, 7.31, 31.75], [2.22, 3.68, 30.51], [0.14, 5.1, 30.48], [2.22, 6.53, 30.45], [2.22, 8.89, 29.22], [0.14, 7.27, 29.15], [0.14, 5.15, 27.92], [0.14, 9.15, 27.7], [2.22, 7.13, 27.48], [2.22, 5.02, 26.25], [0.14, 3.4, 26.18], [0.17, 5.71, 24.96], [2.25, 7.21, 24.92], [0.17, 8.71, 24.88], [2.25, 5.06, 23.66], [0.1, 3.39, 23.62], [-0.57, 7.15, 22.66], [-0.03, 4.81, 21.42], [0.01, 9.54, 21.56], [2.06, 8.4, 21.08], [2.02, 5.96, 21.18], [0.14, 1.57, 35.94], [2.22, 2.95, 35.93], [0.14, 16.32, 35.76], [2.22, 0.73, 34.82], [-1.94, 17.21, 34.78], [2.22, 3.07, 33.47], [0.14, 1.02, 33.23], [0.14, 17.06, 32.99], [0.14, 2.92, 31.78], [2.22, 1.31, 31.75], [2.22, 15.69, 30.51], [0.14, 17.12, 30.48], [0.14, 0.53, 30.45], [0.14, 2.88, 29.22], [2.22, 1.26, 29.15], [0.14, 17.16, 27.92], [2.22, 3.14, 27.7], [0.14, 1.13, 27.48], [-1.94, 17.03, 26.25], [0.14, 15.41, 26.18], [0.13, 17.78, 24.9], [0.12, 1.18, 24.96], [2.2, 2.64, 24.89], [-1.94, 16.95, 23.69], [0.14, 15.51, 23.68], [0.02, 1.04, 22.49], [0.02, 17.07, 21.79], [2.11, 3.2, 22.15], [0.01, 2.55, 20.67], [2.1, 1.22, 20.89]], "largest_force_eV_per_A": 0.068}, "notes_on_the_results": {"warnings": ["The joined cell has rearranged, moving an atom of Cu in CuAl by 2.6 Å, and another search could end elsewhere."]}, "run_times": ["structure search with the learned potential PET-MAD and D3 (140 atoms): 398 s on 16 vCPUs (AMD EPYC).", "r²SCAN+rVV10 relaxation of a slab in our DFT code, 9 runs (50 to 140 atoms): 106 to 8,884 s each on 16 vCPUs (AMD EPYC, Intel Xeon).", "r²SCAN+rVV10 single point of a slab in our DFT code, 3 runs (140 atoms): 410 to 621 s each on 60 vCPUs (AMD EPYC, Intel Xeon).", "r²SCAN+rVV10 single point of a slab in our DFT code, 4 runs (50 to 90 atoms): 75 to 104 s each on 16 vCPUs (AMD EPYC, Intel Xeon)."]}